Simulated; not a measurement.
{"formula": "Tb2Ru3Si5", "space_group": "Ibam", "property": "Bader charges", "method": {"name": "r²SCAN, with Bader's analysis of the density", "program": "our DFT code", "known_error": "In our tests on ten compounds of lanthanides with 4f in the core, our DFT code's charge on the lanthanide was 0.03 to 0.08 e higher than VASP's, and no other element's differed by more."}, "notes": ["Sites are numbered by element in the order of the structure's list, and are given only where an element's atoms differ by 0.05 e or more.", "A Bader charge is not an oxidation state: in a salt it's usually smaller, and in an alloy it also counts how the atoms share the space.", "Our own script averages the atoms' charges, and gives any maximum of the density on a bond between two like atoms of a non-metal or metalloid to those atoms.", "Electrons between the atoms, as in an electride, count as an atom's unless the density has a maximum there.", "The remaining notes are on the crystal's structure and ground state.", "A real form can lie above another if it is made at high pressure or temperature. DFT can also misrank two forms, as r²SCAN puts rutile above anatase, and hcp Co above bcc.", "Tb is calculated as trivalent, with its 4f electrons held in the core, so their moment and levels are left out. Its PAW file is pslibrary's, regenerated with an added f projector that was set by agreement with VASP."], "structure": {"cell": {"a": 9.604, "b": 12.097, "c": 5.591}, "sites": [["Tb", "8j", 0.2321, 0.3651, 0], ["Ru", "4a", 0, 0, 0.25], ["Ru", "8j", 0.0933, 0.6456, 0], ["Si", "4b", 0.5, 0, 0.25], ["Si", "8g", 0, 0.2086, 0.25], ["Si", "8j", 0.1674, 0.0964, 0]], "relaxed_in": "r²SCAN", "starting_structure": "a calculated one from the Materials Project"}, "values": {"mean_charges_e": {"Tb": 1.61, "Ru": -1.14, "Si": 0.04}, "charges_of_unlike_sites_e": {"Ru1": -0.87, "Ru2": -1.28, "Si1": 0.26, "Si2": -0.04, "Si3": 0.01}, "mean_basin_volumes_Å3": {"Tb": 15.7, "Ru": 19.2, "Si": 14.6}}, "ground_state": {"method": "r²SCAN", "program": "our DFT code", "energy_above_hull_meV_per_atom": 10, "magnetic_order_without_4f_moments": "none"}, "notes_on_the_results": {"notes": ["The remaining notes are on the crystal's structure and ground state.", "The crystal lies 10 meV per atom above another structure of this formula, one built by analogy with a form of Sm₂Ru₃Si₅, in space group P4/mnc."]}, "run_times": {"this_property": ["Our DFT code, r²SCAN single point with Bader charges (20 atoms, 288 k-points): 33 s on 16 vCPUs (AMD EPYC)."]}}